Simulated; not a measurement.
{"material": "Pd(111) on C(110) (diamond structure)", "family": "metal films on covalent crystals", "design": {"metal": "Pd(111)", "substrate": "diamond(110)"}, "interface": "Pd(111) on C(110) (diamond structure)", "metal_structure": "fcc", "model": "A clean film on a clean face, at 0 K. It is strained to a common cell with at least six of its atoms to a layer, and never to a smaller one or a multiple of that, even where the two lattices match, so it usually meets the face at many different sites. The work of adhesion is the work to part them, or twice the metal's surface energy if that is less. The contact angle follows from it by the Young–Dupré equation.", "method": "r²SCAN+rVV10 with PAW at 450 eV, in the DFT code. The learned potential PET-MAD searched for the face's reconstruction and the film's placing, and DFT relaxed the lowest that it found, with the ceramic's lower half held and the film's outer layers rigid. There is no dipole correction. Each material's crystal and surface energy, and an insulator's band edges, were calculated once beforehand, and aren't among this design's timed runs.", "check_against_measurements": {"summary": "This method failed its check. The work of adhesion was compared with published wetting, mostly read at second hand. Nearly all is of liquid drops, whose works were divided by 0.78, the median ratio of the liquids' measured tensions to the calculated surface energies. On 27 pairs, changes were 0.65 J/m² off, where 0.45 was allowed and predicting none gives 0.61, and the values were 0.7 J/m² too high on average, perhaps because the measured faces were oxidised. Changes of metal on one crystal were 0.44 off, against 0.70, and changes of crystal 0.92, against 0.36. The angle was not scored, and the height and the barrier are unchecked. Only six of the listed crystals were compared, and no film of Sb, Bi or a compound.", "properties": {}}, "work_of_adhesion_J_per_m2": 3.78, "work_to_part_J_per_m2": 4.26, "work_to_part_before_sides_relax_J_per_m2": 5.01, "work_to_part_by_PET_MAD_J_per_m2": 3.49, "given_back_as_sides_relax_J_per_m2": {"film": 0.13, "ceramic": 0.62}, "contact_angle_degrees": 0, "metal_surface_energy_J_per_m2": 1.89, "ceramic_surface_energy_mean_of_both_faces_J_per_m2": 5.98, "first_layer_above_highest_ceramic_atom_angstrom": 1.85, "first_layer_to_nearest_ceramic_atom": {"Pd–C": {"least_angstrom": 2.04, "mean_angstrom": 2.09, "film_atoms": 8, "film_atoms_near_the_least": 8, "near_means_within_angstrom": 0.35}}, "in_the_top_angstrom_of_a_cell_of_the_bare_face": "4 C", "area_angstrom2": 53.7, "film_principal_strains": [0.0557, -0.0303], "angle_as_laid_between_film_shortest_in_plane_bond_and_face_shortest_repeat_degrees": 0.0, "k_mesh": [5, 3, 1], "electron_barrier_with_HSE06_edges_eV": 3.94, "ceramic_HSE06_gap_on_its_mesh_eV": 5.34, "barrier_range_over_the_middle_atoms_eV": 0.14, "barrier_definition": "The bulk's HSE06 conduction edge, lined up on the electrostatic potential at the slab's middle atoms, less the slab's r²SCAN+rVV10 Fermi level. The range is the span of those atoms' line-ups. That span is between single sites of a thin, relaxed slab, and isn't the mean's error. In 173 test designs the innermost atoms alone moved the mean by at most about 0.25 eV.", "bulk_HSE06_and_r2SCAN_edges_seconds_on_16_CPUs": 7, "structure_relaxed_by_PET_MAD": {"cell_angstrom": [[5.032, 0.0, 0.0], [0.0, 10.674, 0.0], [0.0, 0.0, 27.011]], "elements": ["C", "C", "C", "C", "C", "C", "C", "C", "C", "C", "C", "C", "C", "C", "C", "C", "C", "C", "C", "C", "C", "C", "C", "C", "C", "C", "C", "C", "C", "C", "C", "C", "C", "C", "C", "C", "C", "C", "C", "C", "C", "C", "C", "C", "C", "C", "C", "C", "C", "C", "C", "C", "C", "C", "C", "C", "C", "C", "C", "C", "C", "C", "C", "C", "C", "C", "C", "C", "C", "C", "C", "C", "C", "C", "C", "C", "C", "C", "C", "C", "C", "C", "C", "C", "Pd", "Pd", "Pd", "Pd", "Pd", "Pd", "Pd", "Pd", "Pd", "Pd", "Pd", "Pd", "Pd", "Pd", "Pd", "Pd", "Pd", "Pd", "Pd", "Pd", "Pd", "Pd", "Pd", "Pd", "Pd", "Pd", "Pd", "Pd", "Pd", "Pd", "Pd", "Pd"], "positions_angstrom": [[3.774, 2.775, 5.503], [3.774, 6.333, 5.503], [3.774, 9.891, 5.503], [1.258, 2.775, 5.503], [1.258, 6.333, 5.503], [1.258, 9.891, 5.503], [2.516, 10.569, 5.5], [2.516, 3.453, 5.5], [2.516, 7.011, 5.5], [0.0, 10.569, 5.5], [0.0, 3.453, 5.5], [0.0, 7.011, 5.5], [0.0, 0.923, 6.558], [0.0, 4.481, 6.558], [0.0, 8.039, 6.558], [2.516, 0.923, 6.558], [2.516, 4.481, 6.558], [2.516, 8.039, 6.558], [3.774, 1.745, 6.558], [3.774, 5.303, 6.558], [3.774, 8.861, 6.558], [1.258, 1.745, 6.558], [1.258, 5.303, 6.558], [1.258, 8.861, 6.558], [3.774, 2.672, 7.852], [3.774, 6.23, 7.852], [3.774, 9.788, 7.852], [1.258, 2.672, 7.852], [1.258, 6.23, 7.852], [1.258, 9.788, 7.852], [2.516, 10.671, 7.852], [2.516, 3.555, 7.852], [2.516, 7.113, 7.852], [0.0, 10.671, 7.852], [0.0, 3.555, 7.852], [0.0, 7.113, 7.852], [0.0, 0.89, 9.108], [0.0, 4.448, 9.108], [0.0, 8.006, 9.108], [2.516, 0.89, 9.108], [2.516, 4.448, 9.108], [2.516, 8.006, 9.108], [1.258, 1.779, 9.108], [1.258, 5.337, 9.108], [1.258, 8.895, 9.108], [3.774, 1.779, 9.108], [3.774, 5.337, 9.108], [3.774, 8.895, 9.108], [3.777, 2.674, 10.377], [3.772, 6.23, 10.367], [3.772, 9.782, 10.362], [1.256, 2.667, 10.372], [1.261, 6.232, 10.359], [1.257, 9.788, 10.374], [2.518, 10.676, 10.37], [2.516, 3.556, 10.375], [2.512, 7.11, 10.357], [-0.004, 10.67, 10.375], [0.001, 3.562, 10.363], [0.001, 7.112, 10.366], [-0.01, 0.904, 11.669], [0.01, 4.486, 11.615], [-0.0, 8.01, 11.64], [2.521, 0.911, 11.649], [2.514, 4.483, 11.648], [2.507, 8.003, 11.616], [1.252, 1.757, 11.65], [1.266, 5.341, 11.622], [1.259, 8.861, 11.643], [3.783, 1.765, 11.67], [3.773, 5.335, 11.644], [3.762, 8.857, 11.61], [3.79, 2.785, 12.818], [3.766, 6.294, 12.843], [3.738, 9.775, 12.808], [1.25, 2.72, 12.831], [1.249, 6.257, 12.861], [1.25, 9.846, 12.805], [2.523, 10.62, 12.826], [2.524, 3.491, 12.807], [2.526, 7.094, 12.854], [-0.016, 10.55, 12.809], [0.034, 3.566, 12.811], [0.008, 7.054, 12.838], [8.261, 3.271, 14.809], [5.807, 2.088, 14.766], [8.349, 5.883, 14.828], [5.768, 4.797, 14.469], [8.061, 8.545, 14.465], [5.498, 7.474, 14.825], [8.022, 11.277, 14.756], [5.553, 10.112, 14.798], [4.767, 3.361, 17.017], [7.266, 1.977, 17.081], [4.775, 6.001, 17.076], [7.252, 4.654, 16.994], [4.651, 8.699, 17.041], [7.238, 7.323, 16.966], [4.701, 11.378, 17.003], [7.19, 9.962, 17.019], [6.326, 3.331, 19.264], [3.81, 1.996, 19.264], [6.326, 5.999, 19.264], [3.81, 4.665, 19.264], [6.326, 8.668, 19.264], [3.81, 7.333, 19.264], [6.326, 11.336, 19.264], [3.81, 10.002, 19.264], [8.003, 3.331, 21.511], [5.487, 1.996, 21.511], [8.003, 5.999, 21.511], [5.487, 4.665, 21.511], [8.003, 8.668, 21.511], [5.487, 7.333, 21.511], [8.003, 11.336, 21.511], [5.487, 10.002, 21.511]]}, "structure_relaxed_by_DFT": {"cell_angstrom": [[5.032, 0.0, 0.0], [0.0, 10.674, 0.0], [0.0, 0.0, 27.011]], "elements": ["C", "C", "C", "C", "C", "C", "C", "C", "C", "C", "C", "C", "C", "C", "C", "C", "C", "C", "C", "C", "C", "C", "C", "C", "C", "C", "C", "C", "C", "C", "C", "C", "C", "C", "C", "C", "C", "C", "C", "C", "C", "C", "C", "C", "C", "C", "C", "C", "C", "C", "C", "C", "C", "C", "C", "C", "C", "C", "C", "C", "C", "C", "C", "C", "C", "C", "C", "C", "C", "C", "C", "C", "C", "C", "C", "C", "C", "C", "C", "C", "C", "C", "C", "C", "Pd", "Pd", "Pd", "Pd", "Pd", "Pd", "Pd", "Pd", "Pd", "Pd", "Pd", "Pd", "Pd", "Pd", "Pd", "Pd", "Pd", "Pd", "Pd", "Pd", "Pd", "Pd", "Pd", "Pd", "Pd", "Pd", "Pd", "Pd", "Pd", "Pd", "Pd", "Pd"], "positions_angstrom": [[3.774, 2.775, 5.503], [3.774, 6.333, 5.503], [3.774, 9.891, 5.503], [1.258, 2.775, 5.503], [1.258, 6.333, 5.503], [1.258, 9.891, 5.503], [2.516, 10.569, 5.5], [2.516, 3.453, 5.5], [2.516, 7.011, 5.5], [0.0, 10.569, 5.5], [0.0, 3.453, 5.5], [0.0, 7.011, 5.5], [0.0, 0.923, 6.558], [0.0, 4.481, 6.558], [0.0, 8.039, 6.558], [2.516, 0.923, 6.558], [2.516, 4.481, 6.558], [2.516, 8.039, 6.558], [3.774, 1.745, 6.558], [3.774, 5.303, 6.558], [3.774, 8.861, 6.558], [1.258, 1.745, 6.558], [1.258, 5.303, 6.558], [1.258, 8.861, 6.558], [3.774, 2.672, 7.852], [3.774, 6.23, 7.852], [3.774, 9.788, 7.852], [1.258, 2.672, 7.852], [1.258, 6.23, 7.852], [1.258, 9.788, 7.852], [2.516, 10.671, 7.852], [2.516, 3.555, 7.852], [2.516, 7.113, 7.852], [0.0, 10.671, 7.852], [0.0, 3.555, 7.852], [0.0, 7.113, 7.852], [0.0, 0.89, 9.108], [0.0, 4.448, 9.108], [0.0, 8.006, 9.108], [2.516, 0.89, 9.108], [2.516, 4.448, 9.108], [2.516, 8.006, 9.108], [1.258, 1.779, 9.108], [1.258, 5.337, 9.108], [1.258, 8.895, 9.108], [3.774, 1.779, 9.108], [3.774, 5.337, 9.108], [3.774, 8.895, 9.108], [3.777, 2.673, 10.376], [3.772, 6.23, 10.366], [3.774, 9.784, 10.363], [1.256, 2.668, 10.37], [1.261, 6.23, 10.363], [1.258, 9.789, 10.372], [2.518, 10.675, 10.369], [2.516, 3.554, 10.374], [2.514, 7.112, 10.36], [-0.002, 10.67, 10.374], [0.0, 3.56, 10.365], [0.002, 7.112, 10.366], [-0.008, 0.903, 11.658], [0.007, 4.481, 11.615], [0.003, 8.016, 11.633], [2.522, 0.911, 11.64], [2.514, 4.474, 11.644], [2.511, 8.013, 11.616], [1.252, 1.757, 11.64], [1.265, 5.332, 11.626], [1.261, 8.868, 11.638], [3.782, 1.765, 11.659], [3.771, 5.328, 11.636], [3.768, 8.863, 11.61], [3.786, 2.762, 12.808], [3.765, 6.288, 12.808], [3.747, 9.778, 12.797], [1.247, 2.711, 12.808], [1.254, 6.258, 12.834], [1.255, 9.842, 12.791], [2.527, 10.629, 12.805], [2.52, 3.494, 12.794], [2.526, 7.098, 12.825], [-0.011, 10.574, 12.799], [0.026, 3.563, 12.8], [0.011, 7.059, 12.807], [8.191, 3.309, 14.775], [5.748, 2.016, 14.687], [8.264, 5.927, 14.754], [5.664, 4.709, 14.52], [8.099, 8.597, 14.502], [5.527, 7.411, 14.76], [8.052, 11.318, 14.686], [5.589, 10.052, 14.766], [4.778, 3.357, 16.949], [7.284, 1.986, 17.0], [4.792, 5.996, 16.995], [7.272, 4.664, 16.946], [4.711, 8.69, 16.976], [7.268, 7.345, 16.922], [4.736, 11.371, 16.942], [7.25, 9.985, 16.963], [6.314, 3.339, 19.182], [3.798, 2.005, 19.182], [6.314, 6.008, 19.182], [3.798, 4.673, 19.182], [6.314, 8.676, 19.182], [3.798, 7.342, 19.182], [6.314, 11.344, 19.182], [3.798, 10.01, 19.182], [7.991, 3.339, 21.429], [5.475, 2.005, 21.429], [7.991, 6.007, 21.429], [5.475, 4.673, 21.429], [7.991, 8.676, 21.429], [5.475, 7.342, 21.429], [7.991, 11.344, 21.429], [5.475, 10.01, 21.429]]}, "work_of_adhesion_is_capped": "The calculated work to part is larger than the metal's own work of cohesion, so the work of adhesion is the latter. The work to part is the interface's, and a margin of under about 0.1 J/m² doesn't settle which would break first.", "run_times": ["search of a film's placings with PET-MAD (116 atoms): 73 s on 16 vCPUs (AMD EPYC).", "r²SCAN+rVV10 relaxation of a slab, 5 runs (32 to 116 atoms): 44 to 598 s each on 16 vCPUs (Intel Xeon).", "r²SCAN+rVV10 levels of a slab (116 atoms): 126 s on 16 vCPUs (Intel Xeon)."]}